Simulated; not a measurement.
{"formula": "Na6ZrO5", "space_group": "I4mm", "property": "orbital make-up of the electronic states", "method": {"name": "r²SCAN, with Löwdin's projections of the states", "program": "our DFT code", "known_error": "In our tests on 61 crystals, our DFT code and VASP agreed within 0.05 eV on a centre and 1 point on a share nine times in ten, but another choice of orbitals often changes a share by 10 to 60% of itself, and typically moves a centre by 0.1 eV, or by 0.3 for an early metal's d and 0.7 for a metal's p."}, "notes": ["Our DFT code projects the states on free atoms' orbitals, made orthogonal by Löwdin's method, and our own script averages over energy, so counts and shares are approximate.", "A shell's centre is the mean energy of the middle 80% of its filled states, over all its element's atoms, and its marks are the means around their 10% and 90% points. Its count includes its share of the bonds, so a formally empty shell has one too.", "What a shell has below the lowest energy that is counted, as in the 2s bands of N, O and F, is left out, so its count can be short.", "Energies are from the valence-band top, and states are counted down to −12 eV. A shell may have gaps between its marks, so its centre is a mean and needn't be a level. Weight in a distant band can pull a mark far out, and the centre too.", "The shares of the highest filled and the lowest empty state are means over any states that are degenerate with them. Those within 0.3 eV can differ, since a flatter band nearby can outweigh that state.", "The remaining notes are on the crystal's structure and ground state.", "The gap in r²SCAN is typically 20 to 30% too narrow, by our tests."], "caution": "Some of these results are doubtful; see the notes after them.", "values": {"filled_shells": {"Zr 4d": {"electrons_per_atom": 1.9, "centre_eV": -2.4, "lower_mark_eV": -2.8, "upper_mark_eV": -1.8}, "O 2p": {"electrons_per_atom": 5.2, "centre_eV": -1.42, "lower_mark_eV": -2.6, "upper_mark_eV": -0.5}}, "shares_within_0.3_eV_of_the_valence_band_top_percent": {"O 2p": 98, "the rest": 2}, "shares_within_0.3_eV_of_the_conduction_band_bottom_percent": {"O 2p": 4, "Zr 4d": 1, "the rest": 96}, "shares_of_the_highest_filled_state_percent": {"O 2p": 99, "the rest": 1}, "shares_of_the_lowest_empty_state_percent": {"O 2p": 1, "the rest": 98}}, "structure": {"cell": {"a": 7.651, "c": 5.429}, "sites": [["Na", "4b", 0, 0.5, 0], ["Na", "8c", 0.1989, 0.1989, 0.102], ["Zr", "2a", 0, 0, 0.6555], ["O", "2a", 0, 0, 0.2897], ["O", "8d", 0.2643, 0, 0.7592]], "relaxed_in": "r²SCAN", "starting_structure": "a calculated one, made by putting other elements into a structure from the Materials Project or the Crystallography Open Database and relaxing it with the learned potential PET-OMat"}, "ground_state": {"method": "r²SCAN", "program": "our DFT code", "energy_above_hull_meV_per_atom": 13, "magnetic_order": "none"}, "notes_on_the_results": {"notes": ["The rest of the states lies in shells that aren't named, such as most elements' outer s, or in no orbital, as between the atoms. At the conduction-band bottom it is so large that the named shells are a poor description. Most metals' empty p shells aren't projected on, so their neighbours' counts and shares take in part of that weight."]}, "run_times": {"this_property": ["Our DFT code, r²SCAN single point with density of states (12 atoms, 6×6×6 k-mesh, 13×13×13 k-mesh for the density of states): 19 s on 16 vCPUs (Intel Xeon)."]}}